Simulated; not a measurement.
{"formula": "C16H10ClCuN5O", "space_group": "P-1", "property": "magnetic ground state among collinear orders", "method": {"name": "r²SCAN+rVV10", "program": "dft", "known_error": "On insulators without a U in our tests, it told rightly whether a magnet has a net moment or is an antiferromagnet in 124 of 135, missed measured ordered moments by 0.4 μB on average, and gave an order to 9 of 22 that really have none. Its competing phases and elements may have used any of our builds. Put on one zero, their energies agreed within 0.13 meV per atom in nine of ten, but about one magnetic run in fifty ended in another state."}, "notes": ["The moments are spins alone, and a site's is that within a sphere whose radius is about 0.4 of its atom's shortest bond.", "A label such as N3 counts that element's sites, in the structure's order.", "r²SCAN makes azides too stable beside N₂. So an azide can seem stable though the real one would release energy by giving off N₂.", "Without a U, the gap in r²SCAN+rVV10 of a compound with moments on an open d shell can be several times too narrow."], "caution": "Some of these results are doubtful; see the notes after them.", "values": {"magnetic_order": "antiferromagnetic", "kind_of_order_is_decided_in_this_method": true, "net_moment_μB_per_formula_unit": 0.0, "site_moments_μB": {"Cu": [0.6, -0.6], "O": [0.07, -0.07], "N3": [0.04, -0.04], "N4": [0.05, -0.05], "N5": [0.06, -0.06]}, "list_of_orders": [{"order": "the ground state's order (spins opposed in all of the Cu–Cu pairs at 4.70 Å, all at 7.04 Å, none at 7.68 Å and all at 8.67 Å)", "energy_meV_per_magnetic_atom": -1.2}, {"order": "spins opposed in all of the Cu–Cu pairs at 4.70 Å, none at 7.04 Å, none at 7.68 Å and none at 8.67 Å", "energy_meV_per_magnetic_atom": -1.1}, {"order": "spins opposed in all of the Cu–Cu pairs at 4.70 Å, all at 7.04 Å, none at 7.68 Å and none at 8.67 Å", "energy_meV_per_magnetic_atom": -1.1}, {"order": "spins opposed in all of the Cu–Cu pairs at 4.70 Å, none at 7.04 Å, all at 7.68 Å and none at 8.67 Å", "energy_meV_per_magnetic_atom": -1.1}, {"order": "parallel spins", "energy_meV_per_magnetic_atom": 0}]}, "structure": {"cell": {"a": 7.682, "b": 9.269, "c": 11.693, "alpha": 97.72, "beta": 109.5, "gamma": 111.88}, "sites": [["Cu", "2i", 0.1916, 0.032, 0.2138], ["C", "2i", 0.1964, 0.202, 0.4506], ["C", "2i", 0.1948, 0.7505, 0.907], ["C", "2i", 0.2019, 0.3336, 0.5293], ["C", "2i", 0.2097, 0.8872, 0.9877], ["C", "2i", 0.2374, 0.4754, 0.4966], ["C", "2i", 0.2386, 0.7598, 0.8027], ["C", "2i", 0.2674, 0.3507, 0.3137], ["C", "2i", 0.27, 0.4876, 0.3858], ["C", "2i", 0.2737, 0.0375, 0.9568], ["C", "2i", 0.2948, 0.3515, 0.1998], ["C", "2i", 0.2977, 0.6248, 0.3412], ["C", "2i", 0.3046, 0.1861, 0.032], ["C", "2i", 0.2981, 0.9074, 0.7731], ["C", "2i", 0.3156, 0.0435, 0.8481], ["C", "2i", 0.3195, 0.4877, 0.1581], ["C", "2i", 0.3191, 0.6226, 0.2288], ["O", "2i", 0.1653, 0.8687, 0.0839], ["N", "2i", 0.0542, 0.2631, 0.7725], ["N", "2i", 0.0771, 0.8694, 0.2932], ["N", "2i", 0.1845, 0.3931, 0.8311], ["N", "2i", 0.228, 0.2106, 0.3469], ["N", "2i", 0.2764, 0.2039, 0.1358], ["H", "2i", 0.1475, 0.636, 0.929], ["H", "2i", 0.1632, 0.0862, 0.4706], ["H", "2i", 0.1779, 0.3212, 0.6141], ["H", "2i", 0.2275, 0.6523, 0.7449], ["H", "2i", 0.2399, 0.579, 0.5539], ["H", "2i", 0.2954, 0.7294, 0.3935], ["H", "2i", 0.3303, 0.4891, 0.0682], ["H", "2i", 0.3283, 0.7251, 0.1918], ["H", "2i", 0.3553, 0.2915, -0.002], ["H", "2i", 0.3623, 0.1577, 0.8255], ["Cl", "2i", 0.3536, 0.9181, 0.6405]], "relaxed_in": "r²SCAN+rVV10", "starting_structure": "a measured one from the Crystallography Open Database"}, "ground_state": {"method": "r²SCAN+rVV10", "program": "dft", "energy_above_hull_meV_per_atom": 311}, "notes_on_the_results": {"notes": ["By their coarse meshes of k-points, the list's energies can be several meV off.", "Its volume ends 6% smaller than in the measured structure from which it began. The calculation leaves out thermal and zero-point expansion.", "Spins are opposed in all of the Cu–Cu pairs at 4.70 Å. The spins form alternating (001) layers, 4.5 to 6.0 Å apart.", "This is the lowest state found from 17 collinear starts. The list's distances and energies, per Cu, are from rougher runs with fewer k-points, on the structure relaxed from parallel spins. With the full k-points, and relaxed only where that promised a gain, this state lies 1.2 meV per Cu below parallel spins. Relaxing this order promised next to no gain, so its structure is the one to which the parallel start relaxed. The list leaves out further states, from −1.1 up."]}}